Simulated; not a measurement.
{"material": "Cmcm Hf₃AlN(001) on P2₁/m ZrTe₃(001)", "family": "joints between two conductors", "design": {"substrate": "ZrTe3", "film": "Hf3AlN", "fit": 1}, "method": "One abrupt interface between two stoichiometric slabs in vacuum, at 0 K, with the film strained to the substrate. Indices are on the axes of each space group's standard setting. Each crystal was relaxed beforehand in r²SCAN+rVV10 in VASP. The learned potential PET-MAD ranked its faces and endings, and with D3 chose the arrangement, and but for magnetic metals and some other magnets set the film's thinning and inner displacements and each slab's far face, which DFT holds as they are. r²SCAN+rVV10 in our DFT code (PAW, 480 eV, dipole correction) relaxed up to 6 Å on each side of the interface, and the same atoms of each slab alone, for up to three pairs of endings. The values are those of the pair with the highest work of separation less the cost of its two cuts, which is the potential's less what the bare slabs gain in DFT.", "check_against_measurements": {"summary": "The works were compared with published values for 30 pairs. The 6 pairs of solid elements, whose values rest on estimated surface energies, were 0.27 J/m² off (root mean square), but the 24 of a metal on a carbide, nitride or boride, mostly measured as liquid drops and then raised by 28% (the median by which the solid metals' calculated surface energies exceed their liquids' measured surface tensions), were 1.3 J/m² too high on average, and their differences hardly beat predicting none (1.15 against 1.26 J/m²). The work functions of 41 faces, nearly all of elements, were 0.31 eV off, and 0.11 eV too low on average. Works between other compounds, and the distance, are unchecked. About a fifth of the library was added after this comparison: most of its magnets, ordered alloys and semimetals, every crystal of over 24 atoms, and those with Pr, Nd or a noble gas.", "properties": {"work of separation": {"bar": "missed, with an error in a change of 1.18 J/m², against a bar of 0.45 and 1.44 for predicting no change", "least_change_taken_as_resolved": "1.45 J/m²"}, "contact potential": {"bar": "missed, with an error in a change of 0.41 eV, against a bar of 0.30 and 0.82 for predicting no change", "least_change_taken_as_resolved": "0.45 eV"}}}, "warnings": ["Nothing tests how far the two crystals would react in time, or whether this interface could be grown. Other faces, endings or oxygen contents can give very different values."], "caution": "Some of these results are doubtful; see the notes after them.", "substrate": {"formula": "ZrTe3", "space_group": "P2_1/m", "lattice_lengths_A": [5.916, 3.972, 10.22], "face": "(001)", "cells_in_the_ending": 1, "outer_planes_before_relaxing": "Te₂, Zr at 1.7 Å, Te at 2.9 Å", "on_the_relaxed_bare_face": "each element's outermost atom lies at a depth of 0.0 Å for Te and 1.7 Å for Zr", "bare_work_function_eV": 5.0}, "film": {"formula": "Hf3AlN", "space_group": "Cmcm", "lattice_lengths_A": [3.295, 11.325, 8.834], "face": "(001)", "cells_in_the_ending": 1, "outer_planes_before_relaxing": "Hf, N at 0.4 Å, Hf at 0.7 Å, HfAl at 2.6 Å", "on_the_relaxed_bare_face": "each element's outermost atom lies at a depth of 0.0 Å for Hf, 0.2 Å for N and 2.4 Å for Al", "note": "The lattice lengths are the unstrained crystal's, and the bare levels the strained film's.", "bare_work_function_eV": 3.75}, "fit": "5 cells of Hf₃AlN(001) on 4 of ZrTe₃(001), with [5-10] along [1-20], in 94.0 Å² and 139 atoms; the film is strained by +4.5% and −3.6% in the plane and +0.2% along its normal", "values": {"work_of_separation_J_per_m2": 2.31, "shortest_distance_across_A": 2.8, "contact_potential_eV": -1.26}, "standard_errors": {}, "definitions": {"work_of_separation_J_per_m2": "The energy to part the interface into two relaxed slabs, with the film still strained.", "shortest_distance_across_A": "The shortest distance between an atom of the substrate and one of the film.", "contact_potential_eV": "The film's work function less the substrate's, on the bare faces that join."}, "search": ["the learned potential PET-MAD, with D3's dispersion, relaxed 32 placings of 2 pairs of endings, and has a work of separation of 1.98 J/m² for this one", "ZrTe₃ ends, before relaxing and in one cell of its face, in Te₂, Zr at 1.7 Å, Te at 2.9 Å", "Hf₃AlN ends, before relaxing and in one cell of its face, in Hf, N at 0.4 Å, Hf at 0.7 Å, HfAl at 2.6 Å"], "other_endings": ["in the same DFT with Hf₃AlN ending in HfAl, Hf at 1.8 Å, N at 2.2 Å, Hf at 2.6 Å, which ranks 0.74 J/m² behind: contact potential −1.11 eV and work of separation 1.57 J/m², with a bare work function of 3.89 eV for Hf₃AlN and Al–Te nearest across (its joined cell's furthest atom, of Hf, moved 0.35 Å)"], "bonding": "shortest distance across 2.80 Å (Hf–Te, the film's atom first); contacts within 1.17 times their covalent radii and 0.7 Å of both atoms' shortest: Hf–Te 21.3 per nm² at 2.80–3.45 Å", "structure": {"cell_A": [[7.943, 5.916, 0.0], [-7.943, 5.916, 0.0], [0.0, 0.0, 44.8]], "symbols": "Te Te Zr Te Te Zr Te Te Te Te Zr Te Te Zr Te Te Te Te Zr Te Te Zr Te Te Te Te Zr Te Te Zr Te Te Te Te Zr Te Te Zr Te Te Te Te Zr Te Te Zr Te Te Te Te Zr Te Te Zr Te Te Te Te Zr Te Te Zr Te Te Hf Al Hf N Hf Hf Al Hf N Hf Hf Al Hf N Hf Hf Al Hf N Hf Hf Al Hf N Hf Hf Al Hf N Hf Hf Al Hf N Hf Hf Al Hf N Hf Hf Al Hf N Hf Hf Al Hf N Hf Hf Al Hf N Hf Hf Al Hf N Hf Hf Al Hf N Hf Hf Al Hf N Hf Hf Al Hf N Hf", "substrate_atoms": 64, "positions_from_the_learned_potential_A": [[-2.98, 6.91, 7.08], [4.96, 3.79, 7.13], [-0.99, 8.29, 8.8], [6.95, 5.34, 9.94], [-2.98, 8.28, 11.0], [4.96, 5.33, 12.14], [-0.99, 9.83, 13.8], [-0.99, 6.7, 13.88], [-2.98, 8.29, 17.18], [4.96, 5.16, 17.25], [-0.99, 9.66, 18.92], [-0.98, 6.75, 20.07], [4.97, 3.76, 21.11], [-2.98, 6.83, 22.2], [-0.93, 11.04, 23.61], [-1.04, 8.13, 24.16], [1.0, 1.0, 7.08], [0.99, 3.79, 7.13], [2.98, 2.37, 8.8], [2.98, 5.34, 9.94], [0.99, 2.37, 11.0], [0.99, 5.33, 12.14], [2.98, 3.91, 13.8], [-4.96, 6.7, 13.88], [0.99, 2.37, 17.18], [0.99, 5.16, 17.25], [2.98, 3.75, 18.92], [-4.98, 6.75, 20.06], [0.96, 3.76, 21.12], [1.02, 0.9, 22.24], [2.93, 5.12, 23.59], [-4.94, 8.12, 24.16], [1.0, 6.91, 7.08], [0.99, 9.7, 7.13], [2.98, 8.29, 8.8], [-4.96, 5.34, 9.94], [0.99, 8.28, 11.0], [-6.95, 5.33, 12.14], [-4.96, 3.91, 13.8], [2.98, 6.7, 13.88], [0.99, 8.29, 17.18], [0.99, 11.08, 17.25], [-4.96, 3.75, 18.92], [3.0, 6.76, 20.13], [1.02, 9.68, 21.12], [0.96, 6.82, 22.25], [-4.89, 5.15, 23.7], [2.9, 8.14, 24.32], [4.97, 6.91, 7.08], [-2.98, 3.79, 7.13], [-0.99, 2.37, 8.8], [-0.99, 5.34, 9.94], [-2.98, 2.37, 11.0], [-2.98, 5.33, 12.14], [-0.99, 3.91, 13.8], [-0.99, 0.79, 13.88], [-2.98, 2.37, 17.18], [-2.98, 5.16, 17.25], [-0.99, 3.75, 18.92], [-1.02, 0.84, 20.13], [-2.98, 3.75, 21.13], [4.97, 6.81, 22.37], [-1.06, 5.16, 23.71], [-0.96, 2.23, 24.31], [0.17, 10.81, 37.54], [1.76, 1.42, 37.72], [0.18, 2.89, 35.79], [-1.41, 4.42, 35.4], [-6.18, 5.92, 35.06], [1.77, 3.95, 33.23], [0.18, 1.54, 33.21], [-6.18, 5.91, 31.37], [-1.41, 4.4, 31.02], [0.17, 2.89, 30.64], [0.18, 10.81, 28.85], [1.76, 1.38, 28.75], [0.16, 2.97, 26.96], [-1.43, 4.49, 26.73], [-6.16, 5.91, 26.23], [-4.59, 4.89, 37.54], [-3.0, 7.34, 37.72], [3.35, 2.89, 35.79], [1.77, 4.42, 35.4], [-3.0, 5.92, 35.06], [4.94, 3.95, 33.23], [-4.59, 7.46, 33.21], [-3.0, 5.91, 31.37], [1.77, 4.4, 31.02], [3.35, 2.88, 30.64], [-4.58, 4.91, 28.86], [-3.0, 7.3, 28.73], [3.34, 2.94, 26.94], [1.73, 4.46, 26.64], [-3.0, 5.88, 26.05], [4.94, 4.89, 37.54], [-1.41, 1.42, 37.72], [-3.0, 2.89, 35.79], [-4.59, 4.42, 35.4], [6.53, 5.92, 35.06], [-1.41, 3.95, 33.23], [4.95, 7.46, 33.21], [6.53, 5.91, 31.37], [-4.59, 4.4, 31.02], [-3.0, 2.9, 30.65], [4.94, 4.86, 28.85], [-1.44, 1.4, 28.76], [-3.0, 2.96, 26.85], [-4.57, 4.49, 26.74], [6.52, 5.89, 26.29], [-1.42, 4.89, 37.54], [0.17, 7.34, 37.72], [-1.41, 8.81, 35.79], [4.94, 4.42, 35.4], [0.18, 5.92, 35.06], [0.18, 9.87, 33.23], [-1.41, 7.46, 33.21], [0.18, 5.91, 31.37], [4.94, 4.4, 31.02], [-1.41, 8.8, 30.65], [-1.42, 4.91, 28.85], [0.18, 7.3, 28.76], [-1.4, 8.86, 26.95], [4.94, 4.43, 26.59], [0.16, 5.91, 26.24], [1.76, 4.89, 37.54], [3.35, 7.34, 37.72], [1.77, 8.81, 35.79], [0.18, 10.34, 35.4], [3.35, 5.92, 35.06], [-4.59, 3.95, 33.23], [1.77, 7.46, 33.21], [3.35, 5.91, 31.37], [0.18, 10.32, 31.02], [1.77, 8.81, 30.64], [1.77, 4.89, 28.85], [3.38, 7.31, 28.76], [1.78, 8.88, 26.96], [0.21, 10.37, 26.65], [3.36, 5.88, 26.29]], "relaxed_positions_A": [[-2.98, 6.91, 7.08], [4.96, 3.79, 7.13], [-0.99, 8.29, 8.8], [6.95, 5.34, 9.94], [-2.98, 8.28, 11.0], [4.96, 5.33, 12.14], [-0.99, 9.83, 13.8], [-0.99, 6.7, 13.88], [-2.98, 8.29, 17.18], [4.96, 5.16, 17.25], [-0.99, 9.66, 18.92], [-0.98, 6.7, 20.03], [4.96, 3.75, 21.1], [-2.98, 6.88, 22.12], [-0.98, 11.24, 23.69], [-2.96, 8.5, 24.68], [1.0, 1.0, 7.08], [0.99, 3.79, 7.13], [2.98, 2.37, 8.8], [2.98, 5.34, 9.94], [0.99, 2.37, 11.0], [0.99, 5.33, 12.14], [2.98, 3.91, 13.8], [-4.96, 6.7, 13.88], [0.99, 2.37, 17.18], [0.99, 5.16, 17.25], [2.98, 3.75, 18.92], [-4.98, 6.7, 20.03], [0.98, 3.74, 21.15], [0.98, 0.9, 22.17], [2.98, 5.3, 23.7], [-7.11, 8.35, 24.79], [1.0, 6.91, 7.08], [0.99, 9.7, 7.13], [2.98, 8.29, 8.8], [-4.96, 5.34, 9.94], [0.99, 8.28, 11.0], [-6.95, 5.33, 12.14], [-4.96, 3.91, 13.8], [2.98, 6.7, 13.88], [0.99, 8.29, 17.18], [0.99, 11.08, 17.25], [-4.96, 3.75, 18.92], [2.98, 6.72, 20.05], [1.01, 9.65, 21.15], [1.01, 6.8, 22.18], [-4.91, 5.49, 23.8], [1.17, 8.34, 24.79], [4.97, 6.91, 7.08], [-2.98, 3.79, 7.13], [-0.99, 2.37, 8.8], [-0.99, 5.34, 9.94], [-2.98, 2.37, 11.0], [-2.98, 5.33, 12.14], [-0.99, 3.91, 13.8], [-0.99, 0.79, 13.88], [-2.98, 2.37, 17.18], [-2.98, 5.16, 17.25], [-0.99, 3.75, 18.92], [-1.0, 0.8, 20.04], [-2.98, 3.75, 21.14], [4.96, 6.77, 22.21], [-1.05, 5.48, 23.79], [-2.99, 2.38, 24.75], [0.18, 11.28, 37.73], [1.77, 1.89, 37.91], [0.18, 3.36, 35.98], [-1.41, 4.89, 35.59], [-6.17, 6.39, 35.25], [1.77, 4.42, 33.41], [0.19, 2.01, 33.4], [-6.17, 6.38, 31.56], [-1.41, 4.87, 31.21], [0.17, 3.36, 30.8], [0.2, 11.34, 29.03], [1.82, 1.89, 28.92], [0.15, 3.45, 27.31], [-1.43, 4.83, 26.93], [-6.1, 6.27, 26.39], [-4.59, 5.36, 37.73], [-3.0, 7.81, 37.91], [3.36, 3.36, 35.98], [1.77, 4.89, 35.59], [-2.99, 6.39, 35.25], [4.95, 4.42, 33.41], [-4.58, 7.93, 33.4], [-3.0, 6.38, 31.56], [1.77, 4.87, 31.21], [3.36, 3.36, 30.83], [-4.56, 5.48, 29.06], [-3.0, 7.89, 28.81], [3.3, 3.5, 26.85], [1.7, 4.99, 26.84], [-3.0, 6.12, 26.21], [4.94, 5.36, 37.73], [-1.41, 1.89, 37.91], [-2.99, 3.36, 35.98], [-4.58, 4.89, 35.59], [6.54, 6.39, 35.25], [-1.4, 4.42, 33.41], [4.95, 7.93, 33.4], [6.54, 6.38, 31.56], [-4.58, 4.87, 31.21], [-2.99, 3.36, 30.8], [4.95, 5.31, 28.97], [-1.42, 1.78, 29.0], [-2.99, 3.41, 27.38], [-4.56, 4.83, 26.93], [6.58, 6.44, 26.37], [-1.41, 5.36, 37.73], [0.18, 7.81, 37.91], [-1.41, 9.27, 35.98], [4.95, 4.89, 35.59], [0.18, 6.39, 35.25], [0.18, 10.34, 33.41], [-1.4, 7.93, 33.4], [0.18, 6.38, 31.56], [4.95, 4.87, 31.21], [-1.4, 9.28, 30.83], [-1.43, 5.48, 29.06], [0.14, 7.8, 28.93], [-1.35, 9.41, 26.88], [4.95, 5.05, 26.76], [0.11, 6.28, 26.39], [1.77, 5.36, 37.73], [3.36, 7.81, 37.91], [1.77, 9.27, 35.98], [0.18, 10.81, 35.59], [3.36, 6.39, 35.25], [-4.58, 4.42, 33.41], [1.78, 7.93, 33.4], [3.36, 6.38, 31.56], [0.18, 10.79, 31.21], [1.78, 9.27, 30.81], [1.76, 5.41, 29.03], [3.37, 7.7, 29.0], [1.8, 9.36, 27.32], [0.25, 10.9, 26.84], [3.32, 6.45, 26.37]], "largest_force_eV_per_A": 0.024}, "notes_on_the_results": {"warnings": ["The joined cell has rearranged, moving an atom of Te in ZrTe₃ by 2.3 Å, and another search could end elsewhere.", "The crystals have begun to react or mix, and the values include that. These atoms have lost at least half of their shortest bonds to their own crystal, and are bonded to the other: 5 Te of ZrTe₃ (from Te to Hf)."]}, "run_times": ["structure search with the learned potential PET-MAD and D3 (139 atoms): 191 s on 16 vCPUs (AMD EPYC).", "r²SCAN+rVV10 relaxation of a slab in our DFT code, 5 runs (64 to 139 atoms): 234 to 1,243 s each on 16 vCPUs (AMD EPYC, Intel Xeon).", "r²SCAN+rVV10 single point of a slab in our DFT code, 5 runs (64 to 139 atoms): 125 to 770 s each on 16 vCPUs (AMD EPYC, Intel Xeon)."]}